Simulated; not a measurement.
{"formula": "GeSe2", "space_group": "Fdd2", "property": "large polarons", "method": {"name": "r²SCAN+rVV10, by Fröhlich's model and Feynman's solution of it, from the band masses, the Born charges and the vibrations at Γ, with the response to a field in r²SCAN", "program": "dft", "known_error": "In our tests on six simple semiconductors and halides, the electrons' coupling lay within 20% of the value that follows from measurements in five (listed by Devreese, arXiv:cond-mat/0004497) and was half of it in CuCl (whose measured phonon we took from memory), and holes, edges of d or f bands and compounds of Pb, Bi or Po weren't tested."}, "notes": ["Spin–orbit coupling is left out. Where an edge is made of the levels of Se, other than s levels, it can change that carrier's mass severalfold, and the other values change with the mass.", "Masses are in electron masses, at the polar phonons' energy from each band edge, and α is the Fröhlich coupling. The model leaves out short-range forces, which can trap a carrier whatever its α.", "Here k is in the reciprocal vectors of the cell that is given.", "The remaining notes are on the crystal's structure and ground state.", "The gap in r²SCAN+rVV10 is typically 20 to 30% too narrow, by our tests."], "caution": "The crystal's structure or ground state is in some doubt; see the notes after the results.", "values": {"electron_frohlich_coupling": 1.33, "electron_polaron_binding_meV": 31, "electron_polaron_mass_m_e": 2.4, "hole_frohlich_coupling": 1.89, "hole_polaron_binding_meV": 44, "hole_polaron_mass_m_e": 4.8, "mean_longitudinal_polar_phonon_meV": 23}, "structure": {"cell": {"a": 12.382, "b": 23.671, "c": 7.163}, "sites": [["Ge", "8a", 0, 0, 0], ["Ge", "16b", 0.1235, 0.1383, -0.0163], ["Se", "16b", 0.0484, 0.0746, 0.2051], ["Se", "16b", 0.0579, 0.1288, 0.6748], ["Se", "16b", 0.0866, 0.2306, 0.0891]], "relaxed_in": "r²SCAN+rVV10", "starting_structure": "a calculated one from the Materials Project"}, "ground_state": {"method": "r²SCAN+rVV10", "program": "dft", "energy_above_hull_meV_per_atom": 11, "magnetic_order": "none"}, "notes_on_the_results": {"notes": ["ε∞ is 6.11 and ε₀ is 8.27, and 1/ε∞ − 1/ε₀, as a mean over directions, is 0.0418. The longitudinal polar modes that screen most lie between 10 and 38 meV. One mean stands for them only roughly.", "Electrons, at a point near k = (0, 0.28, 0.13): the conductivity mass is 1.8, and α uses ⟨√m⟩² = 1.6. Summed over the polar modes, α is 1.33, and with a mean phonon of 23 meV the length √(ħ/2mω) is 10.3 Å. The polaron is bound by 31.0 meV, and its mass is 2.4.", "Holes, at a point near k = (1, 0.87, 0.2): the conductivity mass is 3.3, and α uses ⟨√m⟩² = 3.1. Summed over the polar modes, α is 1.89, and with a mean phonon of 23 meV the length √(ħ/2mω) is 7.4 Å. The polaron is bound by 44.4 meV, and its mass is 4.8.", "Each band within 0.12 eV of an edge is calculated out to 0.4 Å⁻¹ from it, and interpolated smoothly between the calculated directions. The conductivity mass is from the carriers' mean squared speed in those bands, by Boltzmann's weights. Their kT is set to two fifths of the phonons' energy, so that a parabolic band's current would be carried at that energy.", "For the coupling and the range of masses, a band is taken as a parabola in each direction, which understates α and the polaron's mass where it flattens further out. Where it doesn't reach the phonons' energy, the parabola is fitted where it comes nearest to that, and is rough. In the coupling, a split-off band counts by its Boltzmann factor at 300 K, or is left out if it's over 0.04 eV away and flat in some direction. A polaron's mass is the conductivity mass times the factor that Feynman's whole solution gives for the ellipsoid that best fits its band.", "The remaining notes are on the crystal's structure and ground state.", "The crystal lies 11 meV per atom above another structure of this formula, one from the Materials Project in space group I-42d."]}, "run_times": {"this_property": ["r²SCAN+rVV10 finite-difference Γ-point phonons with their ground state (18 atoms, 32 k-points): 20 min on 4 vCPUs (Intel Xeon 6975P-C).", "r²SCAN DFPT permittivity and Born charges with their ground state (18 atoms, 32 k-points, further k-points of its own for the field's response): 3.3 min on 4 vCPUs (AMD EPYC 9R45).", "r²SCAN+rVV10 single point with band energies (18 atoms, 21 k-points, bands at 204 k-points): 99 s on 16 vCPUs (Intel Xeon).", "r²SCAN+rVV10 single point with band energies (18 atoms, 21 k-points, bands at 204 k-points): 5 s on one H100 GPU.", "r²SCAN+rVV10 single point with band energies, 2 runs (18 atoms, 21 k-points, bands at 1 k-point): 17 to 39 s each on 4 vCPUs.", "Together these used 2.1 vCPU-hours and 5 s of an H100."]}}